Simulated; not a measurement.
{"formula": "HgBeTe2", "space_group": "Pna2_1", "property": "lattice thermal conductivity", "of": {"temperature_K": 600}, "method": {"name": "the phonons' Boltzmann equation with three-phonon, four-phonon and isotope scattering, and wave-like tunnelling between branches, on forces from r²SCAN+rVV10", "program": "The DFT code, phono3py 4.13 and FourPhonon 1.3, with our own scripts for the force constants", "known_error": "In our tests near 300 K, some in PBEsol, crystals that were too anharmonic for this method or had imaginary modes came out at 0.3 to 4 times the measured value."}, "notes": ["Hg and Be are ordered here on sites with like surroundings, over which a real sample may mix them at random. The conductivity is the ordered model's. Scattering by disorder is left out, so the disordered alloy's may be several times lower, above all where it mixes unlike masses.", "An element's sites are numbered in the order in which the structure lists them.", "Wavevectors q are in the reciprocal axes of the conventional cell.", "The values leave out spin–orbit coupling.", "The remaining notes are on the crystal's structure and ground state.", "The gap in r²SCAN+rVV10 is typically 20 to 30% too narrow, by our tests.", "With spin–orbit coupling a gap in r²SCAN+rVV10 is usually too narrow, so it needn't be nearer the real one than the gap without."], "caution": "Some of these results are doubtful; see the notes after them.", "values": {"conductivity_W_per_m_K": null}, "structure": {"cell": {"a": 7.326, "b": 8.576, "c": 7.052}, "sites": [["Hg", "4a", 0.0863, 0.1244, 0], ["Be", "4a", 0.0735, 0.6259, 0.0058], ["Te", "4a", 0.0599, 0.6013, 0.6588], ["Te", "4a", 0.1067, 0.1481, 0.6034]], "relaxed_in": "r²SCAN+rVV10", "starting_structure": "a calculated one from the Alexandria database"}, "ground_state": {"method": "r²SCAN+rVV10", "program": "dft", "energy_above_hull_meV_per_atom": 14, "magnetic_order": "none"}, "notes_on_the_results": {"notes": ["The conductivity isn't settled, since in displacements as large as thermal motion's at 600 K the cubic forces are 31.2% of the harmonic ones, and we trust force constants of the lattice at rest only up to 30%. Its phonons' widths are on average 5.3% of their frequencies. The fitted force constants give no imaginary phonon.", "The solution itself came to 0.72 W/(m K), as a mean over directions. That and the figures below may be far off, and count as no values. In our tests, crystals that were too anharmonic mostly came out at 0.4 to 0.9 times their measured conductivities, but CuI at 4 times. The force constants were fitted to the forces in 86 randomly displaced supercells, with Born charges found by perturbation theory with r²SCAN.", "By direction, the solution came to 0.63 W/(m K) along a, 0.73 along b and 0.82 along c.", "The heat capacity is 1.46 MJ/(m³ K). In displacements as large as classical thermal motion's, the cubic forces are 31% of the harmonic ones. The strongest bonds set that figure, which says little of a loosely held atom. Over all the modes, most of which carry little heat, the phonons' widths are on average 5.3% of their frequencies, and would be 3.5% without four-phonon scattering. Four-phonon collisions make 30% of the scattering of those that carry the heat.", "Half of the heat is carried by phonons below 19 cm⁻¹, and nine tenths below 79, in a spectrum that reaches 465 and whose widest gap runs from 153 to 401. Half is carried by free paths of over 59 nm, in modes that hold 0.18% of the heat capacity. Half is carried by phonons that are faster than 1.6 km/s, and half by those that live longer than 27 ps. These medians follow whichever modes still carry the heat, so more scattering can raise them.", "By frequency, in steps of 20 cm⁻¹ from zero, the shares of the heat are 55, 29, 5, 1, 4 and 2%, with 4% above 120. By branch, counted from the lowest at each wavevector, the first 6 carry 34, 29, 16, 1, 1 and 1%, and the other 42 together 18%.", "These are the 8 modes with the largest shares of the heat on this mesh of 441 wavevectors, each with its number of equivalent wavevectors, its frequency, speed and lifetime, and their joint share: branch 1 at q = (0, 0, 1/9), ×2, 9 cm⁻¹, 1.6 km/s, 180 ps, 5.2%; branch 2 at q = (0, 0, 1/9), ×2, 9 cm⁻¹, 1.6 km/s, 180 ps, 5.0%; branch 1 at q = (0, 1/7, 1/9), ×4, 13 cm⁻¹, 1.6 km/s, 78 ps, 4.3%; branch 3 at q = (0, 1/7, 0), ×2, 19 cm⁻¹, 3.3 km/s, 32 ps, 4.2%; branch 3 at q = (0, 0, 1/9), ×2, 20 cm⁻¹, 3.6 km/s, 28 ps, 4.1%; branch 1 at q = (0, 1/7, 0), ×2, 9 cm⁻¹, 1.6 km/s, 120 ps, 4.0%; branch 1 at q = (1/7, 0, 1/9), ×4, 14 cm⁻¹, 1.6 km/s, 64 ps, 3.6%; branch 3 at q = (1/7, 0, 0), ×2, 21 cm⁻¹, 2.9 km/s, 27 ps, 3.5%. The modes nearest Γ also stand for the longer waves that the mesh misses, so their shares, and those of the lowest frequencies, depend on the mesh. The four-phonon rates are sampled at random, so the lifetime and share of a mode that is scattered mostly that way can be far off.", "It would be 45% higher without four-phonon scattering, the same with one isotope of each element, and the same by relaxation times, which treat every collision as resisting the flow. Tunnelling between modes gives 17% of it, or 0.12 W/(m K), which is left out of the shares of the heat above. Our own correction for the longest sound waves, which phono3py's mesh samples poorly, gives 19% of the conductivity. In grains of 100 nm, whose walls scatter every phonon, it is 0.48 W/(m K), or 67% as much. That includes 0.12 W/(m K) of tunnelling, which was calculated again with the walls' scattering added to the modes' widths. Of the heat in those grains, tunnelling aside, half is carried below 22 cm⁻¹ and nine tenths below 97, and the lowest three branches carry 66%. With tunnelling, the conductivity within such a grain is 0.43 W/(m K) along a, 0.50 along b and 0.52 along c. Tunnelling isn't calculated again for the mean values without four-phonon scattering and with one isotope of each element, but is held at 0.12 W/(m K).", "By the fitted force constants, the lowest optical mode at Γ is 28 cm⁻¹, with 71% of its kinetic energy on Hg and 29% on Te (21% on Te2); and the lowest mode of the waves that double the cell, at q = (1/2, 0, 0), is 25 cm⁻¹, with 66% of its kinetic energy on Hg and 33% on Te (17% on Te2 and 16% on Te1). Under 40 cm⁻¹ the fit can be off by tens of cm⁻¹, and can hide a weak instability. A mode can be low because its atoms are heavy, so these shares needn't show which atom is held most loosely.", "At 600 K its phonons are strongly damped. Heat then also shifts their frequencies, which is left out, and can change the value by a third or more.", "A separate calculation of its harmonic spectrum, by frozen waves, found no imaginary mode at its own wavevectors."]}, "run_times": {"this_property": ["Drawing of randomly displaced supercells: 2 s on 4 vCPUs (AMD EPYC).", "r²SCAN+rVV10 single point, 90 runs: from 8 s (64 atoms, 4 k-points) to 60 s (80 atoms, 12 k-points) on 16 vCPUs (AMD EPYC), summing to 30 min.", "r²SCAN DFPT permittivity and Born charges with their ground state (16 atoms, 54 k-points, further k-points of its own for the field's response): 2.5 min on 16 vCPUs (AMD EPYC).", "phono3py and FourPhonon, phonon Boltzmann transport with three-phonon scattering and randomly sampled four-phonon processes, after a fit of force constants to given forces (16 atoms, 441 three-phonon q-points): 3.0 min on 16 vCPUs (AMD EPYC).", "Together these used 9.6 vCPU-hours."]}}